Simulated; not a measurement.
{"formula": "TlCuPuBr5", "space_group": "C2/c", "property": "Bader charges", "method": {"name": "r²SCAN+U (U = 1 eV on Pu), with Bader's analysis of the density", "program": "our DFT code", "known_error": "In our tests on over 100 crystals, our DFT code's and VASP's mean charges of an element differed by 0.01 e in the median, and by about 0.3 e at most, in perchlorates, where our DFT code's match a calculation with all the electrons."}, "notes": ["A Bader charge is not an oxidation state: in a salt it's usually smaller, and in an alloy it also counts how the atoms share the space.", "Our own script averages the atoms' charges, and gives any maximum of the density on a bond between two like atoms of a non-metal or metalloid to those atoms.", "The values leave out spin–orbit coupling.", "The remaining notes are on the crystal's structure and ground state.", "r²SCAN binds monovalent Cu in halides too weakly against divalent Cu and the metal, by 0.3 to 0.5 eV for each Cu atom in our tests against measurement. So it makes the real CuCl, CuBr and CuI unstable, and halides with less Cu too stable.", "r²SCAN+U can choose the wrong magnetic order, or give one to a crystal that really has none."], "caution": "The crystal's structure or ground state is in some doubt; see the notes after the results.", "structure": {"cell": {"a": 9.245, "b": 12.345, "c": 10.506, "beta": 112.93}, "sites": [["Tl", "4e", 0, 0.3688, 0.25], ["Cu", "4e", 0, 0.6912, 0.25], ["Pu", "4a", 0, 0, 0], ["Br", "4e", 0, 0.0978, 0.25], ["Br", "8f", 0.1262, 0.2049, 0.6253], ["Br", "8f", 0.1845, 0.4225, 0.9384]], "relaxed_in": "r²SCAN+U (U = 1 eV on Pu)", "starting_structure": "a calculated one from the Alexandria database"}, "values": {"mean_charges_e": {"Tl": 0.74, "Cu": 0.58, "Pu": 1.93, "Br": -0.65}, "mean_basin_volumes_Å3": {"Tl": 35.4, "Cu": 16.0, "Pu": 21.8, "Br": 39.7}}, "ground_state": {"method": "r²SCAN+U", "program": "our DFT code", "energy_above_hull_meV_per_atom": 52, "magnetic_order": "ferromagnetic", "kind_of_order_is_decided_in_this_method": false}, "notes_on_the_results": {"notes": ["The remaining notes are on the crystal's structure and ground state.", "The ground state's moments on plutonium are the spins alone, without the orbital moments that spin–orbit coupling brings. The real moments on plutonium, and their order, may be quite different, or they may vanish.", "The magnetic order is undecided, since the lowest states are too close to rank with confidence."]}, "run_times": {"this_property": ["Our DFT code, r²SCAN+U single point with Bader charges (16 atoms, 96 k-points, spin-polarised): 2.5 min on 16 vCPUs (Intel Xeon)."]}}